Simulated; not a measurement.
{"formula": "Ag2GeO2F2", "space_group": "C2/m", "property": "large polarons", "method": {"name": "r²SCAN, by Fröhlich's model and Feynman's solution of it, from the band masses, the Born charges and the vibrations at Γ", "program": "dft", "known_error": "In our tests on six simple semiconductors and halides, the electrons' coupling lay within 20% of the value that follows from measurements in five (listed by Devreese, arXiv:cond-mat/0004497) and was half of it in CuCl (whose measured phonon we took from memory), and holes, edges of d or f bands and compounds of Pb, Bi or Po weren't tested."}, "notes": ["The remaining notes are on the crystal's structure and ground state.", "r²SCAN puts Cu's and Ag's filled d levels too high, so such a compound's gap is typically 0.8 to 1.5 eV too narrow, and can close."], "structure": {"cell": {"a": 10.661, "b": 2.803, "c": 6.484, "beta": 118.59}, "sites": [["Ag", "4i", 0.1542, 0, 0.6872], ["Ge", "2a", 0, 0, 0], ["O", "4i", 0.3996, 0, 0.0495], ["F", "4i", 0.1359, 0, 0.3203]], "relaxed_in": "r²SCAN", "starting_structure": "a calculated one from the Alexandria database"}, "values": {"electron_frohlich_coupling": null, "electron_polaron_binding_meV": null, "electron_polaron_mass_m_e": null, "hole_frohlich_coupling": null, "hole_polaron_binding_meV": null, "hole_polaron_mass_m_e": null, "mean_longitudinal_polar_phonon_meV": null}, "ground_state": {"method": "r²SCAN", "program": "dft", "energy_above_hull_meV_per_atom": 32, "magnetic_order": "none"}, "notes_on_the_results": {"notes": ["A vibration at Γ is imaginary, at 46i cm⁻¹, so the crystal would distort. That vibration's kinetic energy is 40% Ag, 30% Ge, 16% F and 15% O. The model can't be solved with that vibration. ε∞, which doesn't depend on the vibrations, is 4.24."]}, "run_times": {"this_property": ["r²SCAN DFPT Γ-point phonons, permittivity and Born charges with their ground state (7 atoms, 288 k-points, further k-points of its own for the field's response): 71 s on 16 vCPUs (Intel Xeon).", "r²SCAN single point with band energies, 5 runs (7 atoms, 108 k-points): from 6 s (bands at 1 k-point) to 18 s (bands at 105 k-points) on 4 vCPUs (Intel Xeon), summing to 42 s.", "r²SCAN single point with band energies (7 atoms, 108 k-points, bands at 393 k-points): 9 s on 16 vCPUs (Intel Xeon).", "Together these used 24 vCPU-minutes."]}}